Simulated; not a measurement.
{"formula": "BaCa(SeO4)2", "space_group": "R-3", "property": "lattice thermal conductivity", "of": {"temperature_K": 600}, "method": {"name": "the phonons' Boltzmann equation with three-phonon, four-phonon and isotope scattering, and wave-like tunnelling between branches, on forces from r²SCAN", "program": "The DFT code, phono3py 4.13 and FourPhonon 1.3, with our own scripts for the force constants", "known_error": "In our tests near 300 K, some in PBEsol, crystals that were too anharmonic for this method or had imaginary modes came out at 0.3 to 4 times the measured value."}, "notes": ["The crystal is taken as perfectly ordered, and any mixing of its elements on one kind of site, as in a solid solution, would usually lower the conductivity, and greatly if their masses differ widely.", "An element's sites are numbered in the order in which the structure lists them.", "Wavevectors q are in the reciprocal axes of the conventional cell.", "The remaining notes are on the crystal's structure and ground state.", "The gap in r²SCAN is typically 20 to 30% too narrow, by our tests."], "caution": "Some of these results are doubtful; see the notes after them.", "structure": {"cell": {"a": 5.222, "c": 22.931}, "sites": [["Ba", "3a", 0, 0, 0], ["Ca", "3b", 0, 0, 0.5], ["Se", "6c", 0, 0, 0.2502], ["O", "6c", 0, 0, 0.3221], ["O", "18f", 0.0164, 0.3083, 0.7716]], "relaxed_in": "r²SCAN", "starting_structure": "a calculated one from the Alexandria database"}, "values": {"conductivity_W_per_m_K": null}, "ground_state": {"method": "r²SCAN", "program": "dft", "energy_above_hull_meV_per_atom": 36, "magnetic_order": "none"}, "notes_on_the_results": {"notes": ["The conductivity isn't settled, since at 600 K the calculated widths of its phonons are on average 9.4% of their frequencies, and we trust this perturbation theory only up to 8%. Without four-phonon scattering, whose calculated rates are unsure once they are so high, the mean width would be 5.0%. The fitted force constants give no imaginary phonon.", "The solution itself came to 1.04 W/(m K), as a mean over directions. That and the figures below may be far off, and count as no values. In our tests, crystals that were too anharmonic mostly came out at 0.4 to 0.9 times their measured conductivities, but CuI at 4 times. The force constants were fitted to the forces in 118 randomly displaced supercells, with Born charges found by perturbation theory with r²SCAN.", "By direction, the solution came to 1.06 W/(m K) in the plane of a and b, and 1.00 along c.", "The heat capacity is 2.50 MJ/(m³ K). In displacements as large as classical thermal motion's, the cubic forces are 22% of the harmonic ones. The strongest bonds set that figure, which says little of a loosely held atom. Over all the modes, most of which carry little heat, the phonons' widths are on average 9.4% of their frequencies, and would be 5.0% without four-phonon scattering. Four-phonon collisions make 25% of the scattering of those that carry the heat.", "Half of the heat is carried by phonons below 47 cm⁻¹, and nine tenths below 183, in a spectrum that reaches 917 and whose widest gap runs from 461 to 845. Half is carried by free paths of over 3.4 nm, in modes that hold 1.2% of the heat capacity. Half is carried by phonons that are faster than 2.2 km/s, and half by those that live longer than 1.3 ps. These medians follow whichever modes still carry the heat, so more scattering can raise them.", "By frequency, in steps of 50 cm⁻¹ from zero, the shares of the heat are 52, 27, 8, 4, 3 and 2%, with 4% above 300. By branch, counted from the lowest at each wavevector, the first 6 carry 25, 25, 19, 4, 4 and 2%, and the other 30 together 20%.", "These are the 8 modes with the largest shares of the heat on this mesh of 729 wavevectors, each with its number of equivalent wavevectors, its frequency, speed and lifetime, and their joint share: branch 2 at q = (1/9, 0, 0), ×6, 22 cm⁻¹, 3.1 km/s, 6.3 ps, 4.3%; branch 3 at q = (1/9, 0, 0), ×6, 36 cm⁻¹, 4.4 km/s, 2.9 ps, 4.0%; branch 1 at q = (1/9, 0, 0), ×6, 19 cm⁻¹, 2.8 km/s, 5.8 ps, 3.1%; branch 3 at q = (0, 1/9, 1/3), ×6, 39 cm⁻¹, 3.9 km/s, 3.0 ps, 2.6%; branch 1 at q = (0, 1/9, 1/3), ×6, 23 cm⁻¹, 3.1 km/s, 4.5 ps, 2.5%; branch 3 at q = (0, 0, 1/3), ×2, 18 cm⁻¹, 3.6 km/s, 14 ps, 2.3%; branch 2 at q = (1/9, 0, 1/3), ×6, 18 cm⁻¹, 1.9 km/s, 9.8 ps, 2.0%; branch 3 at q = (1/9, 0, 1/3), ×6, 46 cm⁻¹, 4.4 km/s, 1.8 ps, 1.9%. The modes nearest Γ also stand for the longer waves that the mesh misses, so their shares, and those of the lowest frequencies, depend on the mesh. The four-phonon rates are sampled at random, so the lifetime and share of a mode that is scattered mostly that way can be far off.", "It would be 24% higher without four-phonon scattering, the same with one isotope of each element, and the same by relaxation times. Tunnelling between modes gives 46% of it, or 0.48 W/(m K), which is left out of the shares of the heat above. Our own correction for the longest sound waves, which phono3py's mesh samples poorly, gives 6% of the conductivity. In grains of 100 nm, whose walls scatter every phonon, it is 1.00 W/(m K), or 96% as much. That includes 0.48 W/(m K) of tunnelling, which was calculated again with the walls' scattering added to the modes' widths. Of the heat in those grains, tunnelling aside, half is carried below 50 cm⁻¹ and nine tenths below 194, and the lowest three branches carry 67%. With tunnelling, the conductivity within such a grain is 1.02 W/(m K) along a, 1.02 along b and 0.95 along c. Tunnelling isn't calculated again for the mean values without four-phonon scattering and with one isotope of each element, but is held at 0.48 W/(m K).", "By the fitted force constants, the lowest optical mode at Γ is 83 cm⁻¹, with 63% of its kinetic energy on O (35% on O2 and 28% on O1), 23% on Ba and 11% on Ca; and the lowest mode of the waves that double the cell, at q = (0, 1/2, 1), is 44 cm⁻¹, with 37% of its kinetic energy on Ba, 28% on Se, 22% on O (14% on O2) and 13% on Ca. A mode can be low because its atoms are heavy, so these shares needn't show which atom is held most loosely.", "At 600 K its phonons are strongly damped. Heat then also shifts their frequencies, which is left out, and can change the value by a third or more.", "A separate calculation of its harmonic spectrum, by frozen waves, found no imaginary mode at its own wavevectors."]}, "run_times": {"this_property": ["Drawing of randomly displaced supercells: 2 s on 4 vCPUs (AMD EPYC).", "r²SCAN single point, 58 runs: from 10 s (36 atoms, 2×2×2 k-mesh) to 26 s (60 atoms, 4 k-points) on 4 vCPUs (AMD EPYC), summing to 17 min.", "r²SCAN single point, 64 runs: from 6 s (48 atoms, 2×2×2 k-mesh) to 16 s (60 atoms, 12 k-points) on 16 vCPUs, summing to 10 min.", "r²SCAN DFPT permittivity and Born charges with their ground state (12 atoms, 49 k-points, further k-points of its own for the field's response): 13 s on 16 vCPUs (AMD EPYC).", "phono3py and FourPhonon, phonon Boltzmann transport with three-phonon scattering and randomly sampled four-phonon processes, after a fit of force constants to given forces (12 atoms, 729 three-phonon q-points): 5.6 min on 16 vCPUs (AMD EPYC).", "Together these used 5.5 vCPU-hours."]}}